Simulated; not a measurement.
{"property": "core-level binding energies and their shifts (XPS)", "surface": "bare Co(0001)", "species": "COS (carbonyl sulfide), after a reaction on the surface. It is split into CO (bonded to the surface's Co) and S (bonded to the surface's Co). Within the adsorbate 1 S–C bond opened.", "structure_from": "r²SCAN+rVV10 in our DFT code relaxed it, after a search with a learned potential. That search was for the whole adsorbate and met this product on the way, so other products may lie lower, and the barrier to it wasn't calculated. In that functional it lies at -3.34 eV from the clean slab and the free adsorbate.", "series": ["Core levels of the products of the adsorption of COS on the close-packed faces of bare metals, changing the metal", "Core levels of the products of the adsorption of COS on the metals, nitrides and oxides that meet in selective deposition, changing the surface"], "slab": "The slab was cut from the bulk crystal, with 4 atomic layers. The lowest 2 are held at the bulk's places. Here its cell has 64 Co, O, C and S in all, on 0.84 nm², which makes 1.19 of the added species per nm².", "definition": "A binding energy is the energy that takes one electron out of that atom's core shell, with the other electrons relaxed and the nuclei held, as in the main line of an X-ray photoelectron spectrum (XPS). It counts from the Fermi level. For a shift from a gas, the clean face's work function is added. A shift is this line less the other, so that a positive one is a higher binding energy. Its initial-state part is the change in the depth of the shell's Kohn–Sham level without a hole, and its final-state part is the rest, which is negative where the hole is better screened. Satellites, multiplets and vibrations are left out.", "method": "Plane-wave PAW DFT in VASP 6.6.1, in r²SCAN, RPBE and PBEsol, all on that one structure, with a cutoff of 450 eV, real-space projectors, Gaussian smearing of 0.15 eV, a shifted 3×3 mesh, and the Coulomb kernel cut off across the vacuum. The PAW files are Co, O, C and S_GW. Each energy is the difference of two self-consistent total energies, with and without the hole (ΔSCF). The hole is spherical and has no spin, and the rest of the core is frozen. The runs are spin-polarised, with a free moment. The electron goes to the Fermi level. Our own classical correction, for a charge and its mirror image with the calculated dipole, takes out the repulsion of the hole's periodic images. Charges are Bader's, from critic2, and count the hole's own. They're only a rough guide to a shift, since a hole makes its atom's basin swell, and the border between two atoms of one element moves easily. So a species' gain of Bader electrons overstates what the hole draws from the slab, most of all where its atom is bonded to the surface. A bond here is a distance within about 0.4 Å of the sum of two covalent radii.", "scale": "The calculation gives only differences, so each functional is made to match one measured line of each element, which no shift depends on: S 2p3/2 at 170.2 eV in H2S gas (as given by Jolly, 1980); C 1s at 290.84 eV in CH4 gas (as given by Wang and Chong, 2025); O 1s at 539.9 eV in H2O gas (as given by Ozaki et al., 2016); Co 2p3/2 at 778.06 eV from the Fermi level in CoTe₂ (as given by Shelke et al., 2025).", "known_errors": "Our lab check was on faces of metals, clean and with atoms or small molecules. r²SCAN missed 19 measured shifts of the substrate's own top atoms by 0.07 eV on average, or 20% of their mean size (RPBE by 0.06 eV and PBEsol by 0.06 eV), and by 0.1 at most, and had the right sign in 15 of the 15 of 0.2 eV or more. It missed 34 binding energies by 0.20 eV on average, or 0.05% (RPBE by 0.26 eV and PBEsol by 0.27 eV), and by 0.7 at most. In a change of those from one species or surface to another it missed by 0.29 eV, or 23% of the changes' mean size. That met our own marks. It had no case like this one, with such a species on this sort of substrate, so these values' errors may be larger. The scale of Co is set in a metallic crystal, and carries over to other materials less well. On such scales r²SCAN's binding energies of gases were off from measurements by -0.1 to +0.1 eV for Sn, -1.2 to -0.3 eV for Ti, -1.1 to -0.3 eV for Cr, +0.3 to +0.4 eV for Fe and +0.2 to +0.9 eV for Co (at most 0.3%), and no other element was tested. A distance between such a line and another element's has that error too, and shifts between like compounds should be surer. On the molecules by which we chose the PAW files, r²SCAN's shifts differed on average from those of all-electron PySCF, whose whole core relaxes, by 0.29 eV for S (6%; 6 molecules; 0.05 eV in the final-state part alone), 0.05 eV for C (1%; 10 molecules; 0.03 eV in the final-state part alone), 0.03 eV for O (2%; 8 molecules; 0.05 eV in the final-state part alone) and 0.04 eV for Co (5%; 2 molecules; 0.17 eV in the final-state part alone). In tests on Al, Cu or Ru, a line moved by 0.02 eV on average and 0.07 at most with the holes twice as far apart, at the same coverage (6 holes, in PBEsol); by 0.01 eV on average and 0.02 at most with a finer k-mesh (6 holes, in PBEsol); by 0.04 eV on average and 0.14 at most with a cutoff of 600 eV and exact projectors (6 holes, in r²SCAN). At the top of a tall species the holes' distance moved one by 0.11 eV. No thicker slab of a metal was tested. No shift of a surface species from a free molecule was checked against measurements, and such a one also has the error of the face's vacuum level. The lines are for this coverage, and include the field of the species in the other cells. In three PBEsol tests outside metals, a quarter of the coverage moved a line by 0.14 to 0.37 eV, or 14 to 27% of the species' change to the vacuum level. A line also depends on its structure: bonds 0.02 Å shorter moved one molecule's Hf 4f by 0.22 eV.", "substrate": {"about": "Its own lines are of a hole in a supercell of 36 atoms of the bulk crystal, at the slab's calculated lattice. The scales' crystals have lattices of their own, so even a pure metal's line can differ a little from the one that sets its scale.", "binding_energy_eV": {"Co 2p3/2": {"r²SCAN": 778.42, "RPBE": 778.29, "PBEsol": 778.35}}, "clean_face's_work_function_eV": {"r²SCAN": 5.01, "RPBE": 4.78, "PBEsol": 5.1}, "work_function_with_the_species_in_r²SCAN_eV": 5.51}, "lines": [{"line": "S 2p3/2", "atom": "S1", "which_is": "S, bonded to 3 Co of the surface", "atoms_like_it_with_itself": 1, "bond_lengths_ang": {"surface Co": [2.18, 2.18, 2.22]}, "height_over_the_clean_face's_outermost_heavy_atom_ang": 1.7, "binding_energy_eV": {"r²SCAN": 160.85, "RPBE": 161.02, "PBEsol": 161.14}, "shifts": [{"from": "free COS's S bonded to C", "eV": {"r²SCAN": -4.82, "RPBE": -4.77, "PBEsol": -4.46}, "initial-state_part_in_r²SCAN_eV": -0.39, "final-state_part_in_r²SCAN_eV": -4.43}], "in_r²SCAN": {"bader_charge_without_and_with_the_hole_e": [-0.59, -0.52], "species'_gain_of_bader_electrons_with_the_hole": 0.94, "correction_for_the_hole's_images_already_included_eV": 0.0}}, {"line": "C 1s", "atom": "C2", "which_is": "C in CO, bonded to O, and to 3 Co of the surface", "atoms_like_it_with_itself": 1, "bond_lengths_ang": {"O": [1.18], "surface Co": [1.96, 1.96, 2.01]}, "height_over_the_clean_face's_outermost_heavy_atom_ang": 1.5, "binding_energy_eV": {"r²SCAN": 285.22, "RPBE": 285.13, "PBEsol": 285.32}, "shifts": [{"from": "free COS's C bonded to O and S", "eV": {"r²SCAN": -5.16, "RPBE": -5.12, "PBEsol": -4.81}, "initial-state_part_in_r²SCAN_eV": -1.02, "final-state_part_in_r²SCAN_eV": -4.14}], "in_r²SCAN": {"bader_charge_without_and_with_the_hole_e": [0.59, -0.07], "species'_gain_of_bader_electrons_with_the_hole": 1.11, "moment_without_and_with_the_hole_muB": [-0.05, -0.14], "correction_for_the_hole's_images_already_included_eV": 0.0}}, {"line": "O 1s", "atom": "O3", "which_is": "O in CO, bonded to C", "atoms_like_it_with_itself": 1, "bond_lengths_ang": {"C": [1.18]}, "height_over_the_clean_face's_outermost_heavy_atom_ang": 2.6, "binding_energy_eV": {"r²SCAN": 530.76, "RPBE": 530.72, "PBEsol": 530.78}, "shifts": [{"from": "free COS's O bonded to C", "eV": {"r²SCAN": -4.65, "RPBE": -4.77, "PBEsol": -4.53}, "initial-state_part_in_r²SCAN_eV": -0.59, "final-state_part_in_r²SCAN_eV": -4.06}], "in_r²SCAN": {"bader_charge_without_and_with_the_hole_e": [-1.07, -0.71], "species'_gain_of_bader_electrons_with_the_hole": 0.93, "moment_without_and_with_the_hole_muB": [-0.11, -0.04], "correction_for_the_hole's_images_already_included_eV": -0.01}}, {"line": "Co 2p3/2", "atom": "Co4", "which_is": "surface Co bonded to 9 Co, and to S of the species", "atoms_like_it_with_itself": 3, "bond_lengths_ang": {"Co": "2.42 to 2.55", "species S": [2.18]}, "height_over_the_clean_face's_outermost_heavy_atom_ang": 0.1, "doubt": "The atom has a moment, so its measured line is split by the hole's spin, and this is only about the mean of those parts.", "binding_energy_eV": {"r²SCAN": 778.33, "RPBE": 778.21, "PBEsol": 778.25}, "shifts": [{"from": "the substrate's own line", "eV": {"r²SCAN": -0.08, "RPBE": -0.09, "PBEsol": -0.1}, "initial-state_part_in_r²SCAN_eV": -0.05, "final-state_part_in_r²SCAN_eV": -0.03}], "in_r²SCAN": {"bader_charge_without_and_with_the_hole_e": [0.1, -0.02], "moment_without_and_with_the_hole_muB": [1.74, 0.41], "correction_for_the_hole's_images_already_included_eV": 0.0}}, {"line": "Co 2p3/2", "atom": "Co5", "which_is": "surface Co bonded to 9 Co, and to C of the species", "atoms_like_it_with_itself": 3, "bond_lengths_ang": {"Co": "2.45 to 2.49", "species C": [1.96]}, "height_over_the_clean_face's_outermost_heavy_atom_ang": 0.1, "doubt": "The atom has a moment, so its measured line is split by the hole's spin, and this is only about the mean of those parts.", "binding_energy_eV": {"r²SCAN": 778.33, "RPBE": 778.17, "PBEsol": 778.21}, "shifts": [{"from": "the substrate's own line", "eV": {"r²SCAN": -0.09, "RPBE": -0.12, "PBEsol": -0.14}, "initial-state_part_in_r²SCAN_eV": -0.13, "final-state_part_in_r²SCAN_eV": 0.04}], "in_r²SCAN": {"bader_charge_without_and_with_the_hole_e": [0.09, -0.03], "moment_without_and_with_the_hole_muB": [1.62, 0.34], "correction_for_the_hole's_images_already_included_eV": 0.0}}], "agreement_of_the_functionals": {"shifts_whose_sign_they_agree_on": 3, "shifts_whose_sign_they_disagree_on": 0, "other_shifts_within_0.1_eV_of_zero_in_one_or_more": 2, "their_mean_span": "0.21 eV, or 7% of the shifts' mean size"}, "clean_face's_top_atoms'_binding_energies_in_r²SCAN_eV": ["Co bonded to 9 Co, 0.0 Å deep: 778.28", "Co bonded to 12 Co, 1.9 Å deep: 778.47"], "structure": {"about": "In Å, with z along the outward normal. The atoms with lines are numbered, and the rest of the species and the slab's nearest atoms follow.", "cell_ang": [[9.853, 0.0, 0.0], [-4.927, 8.533, 0.0], [0.0, 0.0, 19.0]], "atoms": ["S1 0.00 0.00 0.00", "C2 -3.67 -2.13 -0.26", "O3 -3.64 -2.11 0.91", "Co4 0.09 -1.43 -1.65", "Co5 -3.61 -3.53 -1.64", "Co -4.85 -1.38 -1.64", "Co -2.39 -1.40 -1.62", "Co -1.19 0.77 -1.65", "Co 1.33 0.75 -1.61", "Co 1.31 -3.52 -1.75", "Co -1.15 -0.67 -3.61", "Co 0.08 -2.80 -3.67", "Co 1.30 -0.67 -3.62", "Co -1.14 -3.54 -1.75", "Co -3.62 -4.93 -3.66", "Co -4.85 -2.81 -3.63", "Co -2.39 -2.80 -3.64", "Co -4.85 -5.63 -1.74", "Co -2.39 -5.66 -1.74", "Co 2.57 -1.40 -1.74", "Co -6.09 -3.53 -1.74", "Co -3.62 0.76 -1.75", "Co 2.53 -2.81 -3.67", "Co -3.62 -0.68 -3.64", "Co -1.16 -4.94 -3.67", "Co -4.85 -7.08 -3.62", "Co -6.09 -4.94 -3.68"]}, "run_times": ["the ground state of a slab in VASP, in PBEsol and then RPBE and then r²SCAN (67 atoms): 3,681 s on 16 vCPUs (Intel Xeon).", "a core hole of a slab in VASP, in PBEsol and then RPBE and then r²SCAN, 5 runs (67 atoms): 3,509 to 6,430 s each on 16 vCPUs (AMD EPYC, Intel Xeon)."]}